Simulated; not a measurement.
{"formula": "ThPd2Ge2", "space_group": "I4/mmm", "property": "electron–phonon coupling and superconductivity", "method": {"name": "Harmonic phonons and their coupling to the electrons by linear response in PBEsol, with spin–orbit coupling, and then the isotropic Eliashberg equations, with an assumed μ* of 0.13, the conventional value (arXiv:cond-mat/9604124), which we take at the phonons' root mean square energy", "program": "dft", "known_error": "In our tests on 11 heavy superconductors it gave 0.4 to 3.4 times the measured transition temperatures, and typically 0.8 times."}, "notes": ["The mesh of phonons stands for a supercell 12 Å wide. The electrons' smearing of 0.4 eV, with which the phonons were calculated, can hide a weak charge-density wave. For the sums over the Fermi surface, the phonons and their coupling were interpolated onto a much denser mesh.", "Spin fluctuations are left out, and if they are strong here they would lower the transition, or remove it.", "Our own script gets the gap at 0 K, which is Δ and not 2Δ, from the isotropic transition by Mitrović's fit, the coherence length from that gap, and the penetration depth from λ and the plasma energy, as means over directions for a crystal without defects.", "It's in PBEsol since we don't run r²SCAN's linear response with spin–orbit coupling."], "caution": "Some of these results are doubtful; see the notes after them.", "values": {"electron_phonon_coupling_lambda": 0.49, "lambda_by_the_element_that_moves": {"Th": 0.11, "Pd": 0.24, "Ge": 0.14}, "three_lowest_branches_share_of_lambda_percent": 45, "most_strongly_coupled_share_of_the_zone_that_gives_half_of_lambda_percent": 41, "superconducting_temperature_K": 0.67, "superconducting_temperature_at_other_mu_star_K": {"0.10": 1.2, "0.16": 0.34}, "superconducting_temperature_anisotropic_K": 0.85, "superconducting_temperature_by_mcmillans_formula_K": 0.77, "superconducting_temperature_by_allen_and_dynes_formula_K": 0.78, "superconducting_gap_meV": 0.1, "london_penetration_depth_nm": 49, "coherence_length_nm": 850, "sommerfeld_coefficient_with_phonon_enhancement_mJ_per_K2_per_mol_of_formula_units": 7.9, "states_of_both_spins_at_fermi_level_per_eV_per_atom": 0.45, "plasma_energy_eV": 4.9, "root_mean_square_fermi_speed_1e6_m_per_s": 0.62, "coupling_weighted_logarithmic_mean_phonon_energy_meV": 9.8, "coupling_weighted_root_mean_square_phonon_energy_meV": 13, "lambda_times_mean_square_phonon_energy_meV2": 83, "phonon_energy_below_which_half_of_lambda_lies_meV": 9.0, "highest_phonon_energy_meV": 33}, "structure": {"cell": {"a": 4.317, "c": 10.161}, "sites": [["Th", "2a", 0, 0, 0], ["Pd", "4d", 0, 0.5, 0.25], ["Ge", "4e", 0, 0, 0.3789]], "relaxed_in": "r²SCAN", "starting_structure": "a calculated one from the Materials Project"}, "ground_state": {"method": "r²SCAN", "program": "dft", "energy_above_hull_meV_per_atom": 0, "magnetic_order": "none"}, "notes_on_the_results": {"notes": ["The values aren't for the structure given, but for the one to which it relaxes again in PBEsol without spin–orbit coupling, where its volume is 2.4% smaller.", "The anisotropic transition temperature is from equations that let the gap vary over the Fermi surface, and follow the density of states away from the Fermi level. At a quarter of that temperature, the middle 90% of the states at the Fermi level have gaps of 0.065 to 0.159 meV, a spread of 81% of their mean. With a transition under 1 K, that spread is unsure, and isn't among the values.", "With an eighth of the points on the mesh for the Fermi surface, λ comes out within 1%, and the transition within 0.1 K. The full mesh's density of states is within 3% of the converged one. The phonons' own mesh wasn't refined. At q = (0.5, 0, 0.5) in the reciprocal axes of the cell that is given, where a distortion would double the primitive cell, the phonons are merely interpolated, so an instability there could be missed.", "The remaining notes are on the crystal's structure and ground state.", "Learned potentials relaxed some other structures of this formula and put them higher, and DFT didn't calculate them, so one may still be lower."]}, "run_times": {"this_property": ["PBEsol single point, 2 runs (5 atoms): 7 s (128 k-points) and 11 s (972 k-points) on 4 vCPUs (Intel Xeon).", "PBEsol relaxation (5 atoms, 400 k-points, 5 steps): 16 s on 4 vCPUs (Intel Xeon).", "PBEsol+SOC DFPT electron–phonon coupling with its ground state, Boltzmann resistivity and Eliashberg equations (5 atoms, 432 k-points, 16-point q-mesh, 8,192-point fine k- and q-mesh): 2.5 h on 60 vCPUs (Intel Xeon).", "Together these used 148 vCPU-hours."]}}